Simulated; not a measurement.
{"formula": "MgInGa6", "space_group": "P4/mmm", "property": "orbital make-up of the electronic states", "method": {"name": "r²SCAN, with Löwdin's projections of the states", "program": "our DFT code", "known_error": "In our tests on 61 crystals, our DFT code and VASP agreed within 0.05 eV on a centre and 1 point on a share nine times in ten, but another choice of orbitals often changes a share by 10 to 60% of itself, and typically moves a centre by 0.1 eV, or by 0.3 for an early metal's d and 0.7 for a metal's p."}, "notes": ["Our DFT code projects the states on free atoms' orbitals, made orthogonal by Löwdin's method, and our own script averages over energy, so counts and shares are approximate.", "A shell's centre is the mean energy of the middle 80% of its filled states, over all its element's atoms, and its marks are the means around their 10% and 90% points. Its count includes its share of the bonds, so a formally empty shell has one too.", "Energies are from the Fermi level, and states are counted down to −17 eV. A shell may have gaps between its marks, so its centre is a mean and needn't be a level. Weight in a distant band can pull a mark far out, and the centre too.", "Densities of states are of both spins, and are converged to about 5%, except beside narrow peaks and in dips. Those at the Fermi level are averaged over about 0.1 eV, so beside a steep edge they take in its tail.", "The rest of the states lies in shells that aren't named, such as most elements' outer s, or in no orbital, as between the atoms. Most metals' empty p shells aren't projected on, so their neighbours' counts and shares take in part of that weight.", "These states are calculated without spin–orbit coupling, which would split In 5p."], "values": {"filled_shells": {"In 5s": {"electrons_per_atom": 1.1, "centre_eV": -4.76, "lower_mark_eV": -9.8, "upper_mark_eV": -0.8}, "In 5p": {"electrons_per_atom": 1.7, "centre_eV": -4.85, "lower_mark_eV": -9.5, "upper_mark_eV": -0.9}, "Ga 4s": {"electrons_per_atom": 1.3, "centre_eV": -5.36, "lower_mark_eV": -9.7, "upper_mark_eV": -1.2}, "Ga 4p": {"electrons_per_atom": 2.0, "centre_eV": -4.0, "lower_mark_eV": -8.8, "upper_mark_eV": -0.7}}, "states_at_the_fermi_level_per_eV_per_atom": 0.36, "mean_states_per_eV_per_atom_in_ranges_from_the_fermi_level": {"−1.5 to 0 eV": 0.36, "−0.3 to 0 eV": 0.33, "0 to 0.3 eV": 0.39, "0 to 1.5 eV": 0.39}, "shares_at_the_fermi_level_percent": {"Ga 4p": 58, "Ga 4s": 24, "In 5p": 6, "In 5s": 6, "the rest": 6}, "states_at_the_fermi_level_per_eV_per_atom_of_its_element": {"In 5s": 0.16, "In 5p": 0.18, "Ga 4s": 0.12, "Ga 4p": 0.28}}, "structure": {"cell": {"a": 4.232, "c": 8.484}, "sites": [["Mg", "1a", 0, 0, 0], ["In", "1b", 0, 0, 0.5], ["Ga", "1c", 0.5, 0.5, 0], ["Ga", "1d", 0.5, 0.5, 0.5], ["Ga", "4i", 0, 0.5, 0.2386]], "relaxed_in": "r²SCAN", "starting_structure": "a calculated one from the Alexandria database"}, "ground_state": {"method": "r²SCAN", "program": "our DFT code", "energy_above_hull_meV_per_atom": 119, "magnetic_order": "none"}, "notes_on_the_results": {"notes": ["Within 1.5 eV of the Fermi level the density of states, per eV and atom and averaged over about 0.1 eV, is highest (0.42) at +1.45 eV. Within 1.5 eV of the Fermi level it is lowest (0.32) at −0.30 eV."]}, "run_times": {"this_property": ["Our DFT code, r²SCAN single point with density of states (8 atoms, 405 k-points, 2,048-point k-mesh for the density of states): 14 s on 16 vCPUs (AMD EPYC)."]}}